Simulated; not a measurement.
{"formula": "Cs4La3PuS8", "space_group": "R-3m", "property": "magnetic ground state among collinear orders", "method": {"name": "r²SCAN+rVV10", "program": "dft", "known_error": "On compounds of Ce, Yb and the actinides in our tests, it told rightly whether a magnet has a net moment or is an antiferromagnet in 29 of 41, and gave moments to 30 of 43 that have no magnetic order."}, "notes": ["The moments are spins alone, and a site's is that within a sphere whose radius is about 0.4 of its atom's shortest bond.", "The values with spin–orbit coupling rest on a further run, with no atom moved and the spins started along c. All the others leave it out. A small change in an actinide's spin doesn't show that the coupling matters little.", "A partly filled 5f shell has several states in r²SCAN, and a calculation can end in one that is up to 0.1 eV per atom above the lowest, with another gap and another ranking of the magnetic orders.", "The moments on plutonium are the spins alone, without the orbital moment, which opposes the spin and is usually as large or larger. The real moments on plutonium, and their order, may be quite different, or they may vanish. With five 5f electrons plutonium's real moment is about 1 μB at most, and with six it is zero, so a larger spin here doesn't mean a larger real moment.", "r²SCAN puts the filled 5f levels of plutonium too high and the empty ones too low, so the real gap may be much wider than r²SCAN's.", "With spin–orbit coupling a gap in r²SCAN+rVV10 is usually too narrow, so it needn't be nearer the real one than the gap without."], "caution": "Some of these results are doubtful; see the notes after them.", "structure": {"cell": {"a": 8.556, "c": 24.066}, "sites": [["Cs", "3a", 0, 0, 0], ["Cs", "9e", 0.5, 0, 0], ["La", "9d", 0.5, 0, 0.5], ["Pu", "3b", 0, 0, 0.5], ["S", "6c", 0, 0, 0.2301], ["S", "18h", 0.1634, 0.8366, 0.5624]], "relaxed_in": "r²SCAN+rVV10", "starting_structure": "a calculated one from the Alexandria database"}, "values": {"magnetic_order": "ferromagnetic", "kind_of_order_is_decided_in_this_method": false, "net_moment_μB_per_formula_unit": 5.0, "magnetisation_T": 0.11, "site_moments_μB": {"Pu": 4.76}, "with_spin_orbit": {"sizes_of_spin_moments_μB": {"Pu": 4.58}, "net_spin_moment_μB_per_formula_unit": 4.85}, "without_it_on_the_same_k_points": {"sizes_of_spin_moments_μB": {"Pu": 4.76}, "net_spin_moment_μB_per_formula_unit": 5.0}, "list_of_orders_from_another_structure_or_filling": [{"order": "spins opposed in none of the Pu–Pu pairs at 8.56 Å and all at 9.42 Å", "energy_meV_per_magnetic_atom": -0.3}, {"order": "parallel spins", "energy_meV_per_magnetic_atom": 0}, {"order": "spins opposed in 2/3 of the Pu–Pu pairs at 8.56 Å and 1/3 at 9.42 Å", "energy_meV_per_magnetic_atom": 0.8}, {"order": "spins opposed in 2/3 of the Pu–Pu pairs at 8.56 Å and 2/3 at 9.42 Å", "energy_meV_per_magnetic_atom": 1.3}]}, "ground_state": {"method": "r²SCAN+rVV10", "program": "dft", "energy_above_hull_meV_per_atom": 4}, "notes_on_the_results": {"notes": ["By their coarse meshes of k-points, the list's energies can be several meV off.", "The runs in the list of orders had another structure, spin state or filling of the orbitals than the ground state, so their energies don't measure the coupling of its spins.", "The magnetic order is undecided, since the lowest states are too close to rank with confidence. One of them has opposed spins and no net moment, and the values are for another. The spins lie 8.6 Å or more apart and hardly couple, so they would be paramagnetic at all but the lowest temperatures.", "This is the lowest state found from ten collinear starts. The list's distances and energies, per Pu, are from rougher runs with fewer k-points, on one structure close to the final one. With the two compared states relaxed and with the full k-points, the best other state lies within 0.1 meV per Pu of it. In the rougher runs, an opposed order at +1.3 meV per Pu has a gap in r²SCAN+rVV10 that is 0.08 eV wider than parallel spins'.", "Parallel spins gain 233 meV per Pu on leaving the crystal's symmetry, under which the electrons share a degenerate level's orbitals equally. That comes from filling some of those orbitals rather than others, together with the distortion, and mostly from the filling if the atoms hardly move.", "Spin–orbit coupling, which the search of orders leaves out, splits an f shell's levels by itself, so the real crystal may gain nothing by distorting."]}}